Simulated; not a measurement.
{"formula": "K5WO6", "space_group": "C2/m", "property": "magnetic ground state among collinear orders", "method": {"name": "r²SCAN", "program": "dft", "known_error": "On oxides and halides that come out as metals without a U in our tests, it told rightly whether a magnet has a net moment or is an antiferromagnet in 25 of 44, and gave moments to 32 of 38 that have no magnetic order. Its competing phases and elements may have used any of our builds. Put on one zero, their energies agreed within 0.13 meV per atom in nine of ten, but about one magnetic run in fifty ended in another state."}, "notes": ["The moments are spins alone, and a site's is that within a sphere whose radius is about 0.4 of its atom's shortest bond.", "A label such as O1 counts that element's sites, in the structure's order.", "The values with spin–orbit coupling rest on a further run, with no atom moved and the spins started along c. All the others leave it out.", "Without a U, r²SCAN can turn an insulating oxide or halide with moments into a metal.", "r²SCAN can give a metal moments that are too large, or that the real one lacks, and can choose the wrong order."], "caution": "Some of these results are doubtful; see the notes after them.", "structure": {"cell": {"a": 6.393, "b": 10.952, "c": 6.218, "beta": 110.75}, "sites": [["K", "2a", 0, 0, 0], ["K", "4g", 0, 0.3292, 0], ["K", "4h", 0, 0.167, 0.5], ["W", "2d", 0, 0.5, 0.5], ["O", "4i", 0.3176, 0, 0.691], ["O", "8j", 0.189, 0.3751, 0.6946]], "relaxed_in": "r²SCAN", "starting_structure": "a calculated one from the Alexandria database"}, "values": {"magnetic_order": "ferromagnetic", "kind_of_order_is_decided_in_this_method": false, "net_moment_μB_per_formula_unit": 1.0, "magnetisation_T": 0.057, "site_moments_μB": {"W": -0.04, "O1": 0.2, "O2": 0.14}, "spin_polarisation_at_fermi_level_percent": -100, "whole_band_gap_of_the_insulating_spin_eV": 4.17, "with_spin_orbit": {"sizes_of_spin_moments_μB": {"O": 0.16}, "net_spin_moment_μB_per_formula_unit": 1.0}, "without_it_on_the_same_k_points": {"sizes_of_spin_moments_μB": {"O": 0.16}, "net_spin_moment_μB_per_formula_unit": 1.0}, "list_of_orders": [{"order": "parallel spins", "energy_meV_per_magnetic_atom": 0}, {"order": "spins opposed in all of the O1–O1 pairs at 3.72 Å, all at 3.91 Å and half at 5.91 Å", "energy_meV_per_magnetic_atom": 0.9}, {"order": "spins opposed in all of the O1–O1 pairs at 3.72 Å, none at 3.91 Å and none at 5.91 Å", "energy_meV_per_magnetic_atom": 0.9}, {"order": "spins opposed in none of the O1–O1 pairs at 3.72 Å, none at 3.91 Å and all at 5.91 Å", "energy_meV_per_magnetic_atom": 0.9}]}, "ground_state": {"method": "r²SCAN", "program": "dft", "energy_above_hull_meV_per_atom": 92}, "notes_on_the_results": {"notes": ["By their coarse meshes of k-points, the list's energies can be several meV off.", "The polarisation is averaged over about 0.1 eV, and is negative since it favours the minority spin.", "The magnetic order is undecided, since the lowest states are too close to rank with confidence. One of them has opposed spins and no net moment, and the values are for another.", "This is the lowest state found from 13 collinear starts. The list's distances and energies, per O, are from rougher runs with fewer k-points, on the structure relaxed from parallel spins. With the full k-points, and relaxed only where that promised a gain, the best other state lies 0.8 meV per O higher. The list leaves out further states, from +1.1 up.", "The ground state's Fermi level lies about 0.2 eV below a gap of about 3.7 eV, with 1 hole between them for every 12 atoms. It is a half-metal, with its gap in the majority spin."]}}